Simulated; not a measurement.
{"formula": "Sr2PtIrO6", "space_group": "C2/m", "property": "core-level binding energy in X-ray photoemission", "of": {"line": "Pt 4f7/2"}, "method": {"name": "HSE06 without the valence electrons' spin–orbit coupling, with a core electron taken out of one atom in a supercell of 60 atoms, and the valence electrons relaxed (ΔSCF)", "program": "dft", "known_error": "In our tests without moments, this calculation in HSE06 put 15 measured lines of elements past Ti too low by 0.4 to 2.8 eV, so only differences between one element's crystals should be set against measurements."}, "notes": ["The spins were started in the crystal's antiferromagnetic order.", "Counted from the valence band's top, an energy tells as much of that top as of the atom's charge, and a spectrum that is counted from the Fermi level would lie higher.", "The energies are the calculation's own, with no measured line to set their scale. In the supercell, the DFT code's search for a lower state of the electrons was off. Satellites, vibrations and surfaces are left out.", "The remaining notes are on the crystal's structure and ground state.", "The ground state's two gaps alone don't show whether spin–orbit coupling has inverted the bands.", "With spin–orbit coupling a gap in r²SCAN is usually too narrow, unless the bands are inverted, so it needn't be nearer the real one than the gap without.", "The magnetic orders were compared without spin–orbit coupling, which is strong on Ir, and can change which is lowest.", "r²SCAN can choose the wrong magnetic order, or give one to a crystal that really has none."], "caution": "The crystal's structure or ground state is in some doubt; see the notes after the results.", "structure": {"cell": {"a": 10.709, "b": 5.384, "c": 4.956, "beta": 108.01}, "sites": [["Sr", "4i", 0.2282, 0, 0.713], ["Pt", "2a", 0, 0, 0], ["Ir", "2d", 0, 0.5, 0.5], ["O", "4i", 0.3302, 0, 0.2305], ["O", "8j", 0.0747, 0.2473, 0.3046]], "relaxed_in": "r²SCAN", "starting_structure": "a calculated one from the Alexandria database"}, "values": {"binding_energy_from_the_valence_band_top_eV": 70.33, "counted_from": "the valence band's top"}, "ground_state": {"method": "r²SCAN", "program": "dft", "energy_above_hull_meV_per_atom": 35, "magnetic_order": "antiferromagnetic"}, "notes_on_the_results": {"notes": ["The same calculation in plain r²SCAN gives 71.81 eV. Part of that difference is the core's own, and alike in all of the element's crystals.", "The hole leaves the supercell charged. The DFT code adds 0.08 eV for its periodic images, with the electrons' permittivity of 9.7 to 47.1 that it gives in PBEsol+U.", "The energies include +0.10 eV, by which a finer search of the k-points moves their zero in the ground state's own functional.", "The remaining notes are on the crystal's structure and ground state.", "Without a U, the gap in r²SCAN of a compound with moments on an open d shell can be several times too narrow."]}, "run_times": {"this_property": ["HSE06 single point (20 atoms, 36 k-points, spin-polarised): 66 s on 16 vCPUs (AMD EPYC).", "PBEsol+U DFPT permittivity and Born charges with their ground state (20 atoms, 120 k-points, 676-point k-mesh for the density and further k-points of its own for the field's response, spin-polarised): 8.1 min on 32 vCPUs (Intel Xeon).", "pydefect, image-charge correction: 2 s on 4 vCPUs (AMD EPYC).", "HSE06 ΔSCF core-level binding energy from a ground state and a core-hole run (60 atoms, 12 k-points, spin-polarised): 28 min on 32 vCPUs (Intel Xeon).", "r²SCAN single point (20 atoms, 36 k-points, spin-polarised): 19 s on 4 vCPUs (AMD EPYC).", "r²SCAN ΔSCF core-level binding energy from a ground state and a core-hole run (60 atoms, 12 k-points, spin-polarised): 92 s on 16 vCPUs (AMD EPYC).", "Together these used 20 vCPU-hours."]}}